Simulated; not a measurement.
{"material": "amorphous SiO₂/largely crystalline HfO₂ with an oxide layer of Na", "family": "dipole layers between amorphous silica and largely crystalline hafnia", "design": {"dopant": "Na", "codopant": null, "share": 50}, "added_cations_1e14_per_cm2": {"Na": 7.26}, "method": "Learned potentials made this structure. NEP89 quenched the two films, and PET-MAD relaxed them, and then, with every mass set to 25 u, melted the middle of the stack at 5000 K, held it at 3200 K for 4.5 ps, cooled it to 1400 K in 9 ps and then to 100 K, and relaxed it. r²SCAN at 500 eV (PAW, Γ point, dipole correction) then relaxed it for up to 12 steps, towards 0.12 eV/Å. Atoms tagged 0 stayed where the potentials put them, and those tagged 2 moved as one body. The undoped stacks' and crystalline oxides' values were calculated beforehand in the DFT code, with the same PAW files. A threshold shift is the vacuum step of a blank, which is the same stack with a layer of HfO₂, less this stack's.", "check_against_measurements": "This method missed its check: for six elements, differences between mean shifts were 0.32 V off, where 0.25 was allowed and predicting no change gives 0.44. That supports a large change's direction, and not its size. The other quantities are unchecked. No measured shift was compared for Na.", "limits": "There is no silicon channel, gate metal or fixed charge, and the layer was put at the interface by hand. The potentials have no explicit long-range electrostatics. PET-MAD's energies favour large dipoles more than r²SCAN's do, so it probably exaggerates differences between layers. The slab's free faces can set its gap. The melt's height is fixed by an assumed volume for each oxide, which the added thickness mostly repeats.", "note": "This is one small glass. Its step scatters from glass to glass by 0.6 to 1.2 V, depending on the layer, so only the mean of many is a prediction. A state's shares are as the DFT code divides it among the atoms, and another division would give other shares.", "zero_of_the_shifts": "The blank only adds HfO₂ to HfO₂, which should shift nothing, yet its vacuum step lies 0.26 ± 0.05 V from that of the stack with no layer, for an unknown cause. So the zero of these shifts is unsure by about that much, and those from the blank were mostly more negative than the measured ones.", "threshold_shift_of_all_cells_V": {"mean": -1.595, "standard_error": 0.097, "cells": 127, "mean_from_the_stack_with_no_layer": -1.33}, "r2SCAN": {"vacuum_step_hafnia_less_silica_eV": 0.203, "slab_gap_eV": 3.647, "highest_filled_state_shares": {"O": 0.94, "Si": 0.01, "Hf": 0.05, "Na": 0.01}, "lowest_empty_state_shares": {"O": 0.59, "Si": 0.39, "Hf": 0.0, "Na": 0.02}, "threshold_shift_V": -1.169, "largest_force_left_eV_per_angstrom": 0.298, "dopants": {"Na": {"effective_coordination_number": 4.76, "oxygen_bond_angstrom": 2.395, "share_of_its_oxygens_on_Si": 0.55, "share_of_its_oxygens_on_Hf": 0.64}}, "Si_O_Si_bridges": 41, "oxygens_on_one_Si": 14, "O_O_bonds": 0}, "HSE06_on_that_structure": {"vacuum_step_hafnia_less_silica_eV": 0.114, "slab_gap_eV": 4.608}, "structure_from_the_learned_potentials": {"cell_angstrom": [10.5, 10.5, 28.0], "elements": "O Si Si Si O O O Si O O O O O O O Si O O Si Si O O Si O O Si O O Si O Si O Si O Si O O O Si O O O O O Si Si O O O Si O O O O Si O O Si O O O O O Si O Si O Si Si Si O O O O Hf O O O Hf Hf O Hf O Hf Hf O O Hf O O O O Hf O O O O Hf Hf O O O Hf O O Hf O O O O Hf O Hf Hf O O Hf Hf Hf O O O O O O O O O Hf O O Hf Hf Hf Hf O O O O Hf O O O O Na Na Na Na Na O Na Na O O Na O", "tags": "000101011001010100111011011100010111100000010000100101010111101011000101121212111112222212121112122222221121222112121211212212111121221211222111111111111111", "positions_angstrom": [[7.743, 0.365, 5.706], [9.655, 6.299, 8.325], [7.18, 1.645, 6.582], [8.271, 5.885, 11.021], [1.966, 5.513, 5.909], [2.739, 3.804, 9.901], [10.245, 7.582, 7.54], [2.011, 9.221, 10.454], [3.075, 10.199, 11.18], [6.762, 8.245, 5.512], [7.498, 1.3, 8.16], [0.584, 10.046, 10.659], [8.402, 5.485, 7.675], [6.619, 8.823, 13.754], [0.429, 5.288, 8.247], [0.329, 1.08, 10.198], [3.124, 0.401, 6.933], [3.268, 7.054, 7.671], [1.198, 0.447, 14.922], [5.535, 5.095, 13.759], [6.979, 6.884, 10.88], [9.973, 4.476, 5.955], [5.422, 6.72, 11.239], [4.796, 7.966, 12.06], [5.882, 6.712, 7.5], [8.592, 6.107, 13.996], [8.814, 9.752, 12.235], [7.192, 10.159, 10.264], [1.796, 0.036, 7.803], [5.55, 1.588, 6.382], [4.544, 6.226, 8.258], [1.825, 7.774, 11.045], [3.195, 3.532, 8.349], [9.345, 6.557, 9.885], [3.34, 0.588, 12.498], [2.156, 0.441, 13.593], [9.461, 4.918, 14.638], [1.057, 1.199, 8.697], [6.973, 10.341, 8.708], [4.412, 6.795, 5.373], [4.245, 4.676, 7.875], [9.366, 8.758, 5.521], [4.045, 2.17, 8.458], [5.114, 5.396, 12.143], [7.913, 9.271, 6.101], [8.308, 4.665, 6.278], [7.144, 5.593, 5.474], [2.264, 9.379, 8.848], [1.928, 4.416, 12.318], [2.872, 6.86, 6.093], [5.365, 10.351, 8.35], [4.608, 6.483, 9.842], [7.734, 9.245, 7.75], [4.744, 10.466, 13.05], [6.051, 6.814, 5.888], [1.003, 2.225, 11.127], [7.751, 3.126, 6.252], [8.1, 0.421, 11.394], [9.235, 1.279, 10.527], [1.442, 1.914, 15.676], [4.313, 5.658, 14.649], [1.903, 3.441, 7.337], [9.069, 6.319, 12.401], [0.908, 4.65, 6.814], [5.724, 3.5, 13.758], [5.07, 8.873, 13.434], [0.64, 10.018, 6.832], [0.274, 8.526, 6.341], [4.538, 0.976, 7.5], [2.314, 3.187, 11.409], [1.712, 7.989, 5.703], [7.201, 1.357, 12.353], [7.263, 4.902, 16.428], [2.493, 5.918, 20.806], [3.331, 1.418, 16.56], [10.466, 2.423, 20.599], [5.094, 6.303, 17.33], [2.494, 9.419, 20.809], [5.591, 2.354, 18.372], [3.731, 7.044, 16.154], [6.581, 9.35, 17.079], [6.93, 5.89, 18.078], [3.48, 2.151, 11.989], [3.959, 9.417, 22.206], [6.624, 0.674, 21.104], [7.739, 2.426, 20.807], [5.211, 5.924, 20.622], [6.624, 7.672, 21.105], [9.708, 9.773, 17.566], [5.254, 0.671, 22.579], [4.335, 0.59, 18.098], [8.07, 4.174, 22.623], [5.211, 9.242, 18.428], [6.439, 4.145, 18.984], [3.883, 3.052, 17.557], [7.736, 9.424, 20.81], [8.978, 7.51, 14.697], [3.959, 2.417, 22.206], [9.216, 2.423, 22.187], [0.008, 7.673, 22.554], [8.068, 0.675, 22.622], [10.464, 5.922, 20.599], [3.958, 5.918, 22.204], [5.211, 9.423, 20.623], [1.919, 6.249, 16.615], [8.52, 9.342, 14.158], [2.811, 7.667, 22.623], [6.715, 0.656, 18.989], [2.811, 4.168, 22.622], [5.254, 7.669, 22.58], [1.379, 0.668, 21.087], [6.977, 5.853, 13.904], [0.453, 5.849, 18.026], [1.379, 4.168, 21.084], [1.378, 0.812, 18.767], [2.811, 0.667, 22.627], [8.645, 3.618, 16.113], [9.216, 5.922, 22.187], [7.894, 0.339, 17.243], [0.026, 4.036, 16.967], [0.01, 4.169, 22.555], [8.255, 2.622, 14.514], [0.007, 0.672, 22.555], [5.254, 4.171, 22.581], [6.601, 7.715, 19.064], [5.212, 2.424, 20.624], [3.526, 8.506, 17.663], [9.019, 6.22, 18.031], [1.112, 9.484, 17.93], [1.024, 7.696, 18.857], [2.494, 2.416, 20.809], [6.47, 1.741, 14.353], [1.378, 7.669, 21.085], [9.215, 9.422, 22.187], [0.348, 2.55, 18.393], [7.738, 5.923, 20.808], [1.326, 4.249, 19.02], [7.989, 4.357, 10.941], [8.069, 7.672, 22.621], [6.624, 4.173, 21.105], [10.464, 9.422, 20.599], [4.627, 1.377, 15.218], [10.277, 10.364, 14.579], [9.111, 2.07, 17.687], [2.894, 6.54, 12.795], [9.223, 3.216, 12.504], [8.933, 8.256, 19.066], [1.475, 5.74, 10.33], [1.344, 4.322, 14.926], [7.676, 0.252, 15.253], [10.11, 8.15, 11.457], [3.738, 5.129, 18.804], [4.053, 8.339, 14.575], [1.92, 10.063, 16.151], [6.056, 3.223, 11.362], [6.748, 2.132, 16.73]]}, "structure_after_r2SCAN": {"cell_angstrom": [10.5, 10.5, 28.0], "elements": "O Si Si Si O O O Si O O O O O O O Si O O Si Si O O Si O O Si O O Si O Si O Si O Si O O O Si O O O O O Si Si O O O Si O O O O Si O O Si O O O O O Si O Si O Si Si Si O O O O Hf O O O Hf Hf O Hf O Hf Hf O O Hf O O O O Hf O O O O Hf Hf O O O Hf O O Hf O O O O Hf O Hf Hf O O Hf Hf Hf O O O O O O O O O Hf O O Hf Hf Hf Hf O O O O Hf O O O O Na Na Na Na Na O Na Na O O Na O", "tags": "000101011001010100111011011100010111100000010000100101010111101011000101121212111112222212121112122222221121222112121211212212111121221211222111111111111111", "positions_angstrom": [[7.743, 0.365, 5.706], [9.655, 6.299, 8.325], [7.18, 1.645, 6.582], [8.412, 5.953, 11.027], [1.966, 5.513, 5.909], [2.743, 3.885, 9.868], [10.245, 7.582, 7.54], [2.13, 9.301, 10.473], [3.206, 10.326, 11.096], [6.762, 8.245, 5.512], [7.498, 1.3, 8.16], [0.721, 10.13, 10.731], [8.402, 5.485, 7.675], [6.855, 8.956, 13.644], [0.429, 5.288, 8.247], [0.416, 1.132, 10.22], [3.124, 0.401, 6.933], [3.268, 7.054, 7.671], [1.514, 0.469, 14.89], [5.809, 5.147, 13.712], [7.096, 6.887, 10.781], [9.973, 4.476, 5.955], [5.552, 6.754, 11.181], [5.005, 8.066, 11.935], [5.882, 6.712, 7.5], [8.838, 6.199, 13.937], [8.983, 9.807, 12.127], [7.24, 10.214, 10.26], [1.796, 0.036, 7.803], [5.55, 1.588, 6.382], [4.544, 6.226, 8.258], [1.977, 7.859, 11.087], [3.195, 3.532, 8.349], [9.44, 6.62, 9.868], [3.55, 0.724, 12.392], [2.432, 0.74, 13.557], [9.794, 5.028, 14.452], [1.057, 1.199, 8.697], [6.973, 10.341, 8.708], [4.412, 6.795, 5.373], [4.245, 4.676, 7.875], [9.366, 8.758, 5.521], [4.045, 2.17, 8.458], [5.272, 5.46, 12.133], [7.913, 9.271, 6.101], [8.308, 4.665, 6.278], [7.144, 5.593, 5.474], [2.264, 9.379, 8.848], [2.052, 4.482, 12.312], [2.872, 6.86, 6.093], [5.365, 10.351, 8.35], [4.664, 6.483, 9.836], [7.734, 9.245, 7.75], [4.938, 10.559, 12.877], [6.051, 6.814, 5.888], [1.106, 2.289, 11.13], [7.751, 3.126, 6.252], [8.212, 0.478, 11.349], [9.322, 1.327, 10.451], [1.782, 1.815, 15.896], [4.65, 5.724, 14.666], [1.903, 3.441, 7.337], [9.253, 6.482, 12.335], [0.908, 4.65, 6.814], [5.983, 3.558, 13.743], [5.316, 9.003, 13.282], [0.64, 10.018, 6.832], [0.274, 8.526, 6.341], [4.538, 0.976, 7.5], [2.423, 3.26, 11.383], [1.712, 7.989, 5.703], [7.375, 1.425, 12.329], [7.655, 5.052, 16.198], [3.189, 5.884, 20.563], [3.862, 1.058, 16.635], [11.162, 2.389, 20.356], [5.562, 6.757, 17.296], [3.19, 9.385, 20.566], [6.149, 2.313, 18.212], [4.095, 7.202, 16.014], [7.15, 9.39, 16.891], [7.461, 5.927, 17.908], [3.67, 2.275, 11.84], [4.655, 9.383, 21.963], [7.32, 0.64, 20.861], [8.435, 2.392, 20.564], [5.907, 5.89, 20.379], [7.32, 7.638, 20.862], [10.247, 9.795, 17.399], [5.95, 0.637, 22.336], [5.078, 0.466, 18.079], [8.766, 4.14, 22.38], [5.805, 9.006, 18.189], [7.02, 4.139, 18.73], [4.347, 2.831, 17.439], [8.432, 9.39, 20.566], [9.18, 7.578, 14.694], [4.655, 2.383, 21.963], [9.912, 2.389, 21.944], [0.704, 7.639, 22.311], [8.764, 0.641, 22.379], [11.161, 5.888, 20.356], [4.654, 5.884, 21.961], [5.907, 9.389, 20.38], [2.356, 6.338, 16.45], [8.796, 9.396, 14.052], [3.507, 7.633, 22.379], [7.477, 0.768, 18.777], [3.507, 4.134, 22.379], [5.951, 7.635, 22.336], [2.075, 0.634, 20.844], [7.232, 5.927, 13.759], [0.959, 5.798, 17.938], [2.075, 4.134, 20.841], [2.107, 0.751, 18.495], [3.507, 0.633, 22.384], [9.062, 3.711, 15.978], [9.912, 5.888, 21.944], [8.515, 0.381, 17.09], [0.516, 4.153, 16.678], [0.706, 4.135, 22.312], [8.676, 2.745, 14.369], [0.703, 0.638, 22.312], [5.951, 4.137, 22.337], [7.339, 7.74, 18.844], [5.908, 2.39, 20.38], [3.877, 8.737, 17.434], [9.518, 6.147, 17.884], [1.676, 9.418, 17.786], [1.602, 7.626, 18.685], [3.19, 2.382, 20.565], [6.862, 1.85, 14.377], [2.075, 7.635, 20.841], [9.911, 9.388, 21.944], [1.079, 2.516, 17.823], [8.434, 5.889, 20.564], [1.945, 4.172, 18.725], [8.201, 4.412, 10.965], [8.765, 7.638, 22.378], [7.32, 4.139, 20.862], [11.16, 9.388, 20.356], [5.123, 1.167, 15.243], [10.61, 10.399, 14.447], [9.726, 2.12, 17.415], [3.1, 6.701, 12.78], [9.622, 3.377, 12.446], [9.56, 8.243, 18.845], [1.527, 5.834, 10.347], [1.657, 4.637, 14.721], [8.11, 0.359, 15.109], [10.232, 8.223, 11.327], [4.29, 5.023, 18.509], [4.294, 8.428, 14.402], [2.301, 9.939, 15.906], [6.278, 3.266, 11.382], [7.297, 2.28, 16.539]]}, "run_times": ["melt and quench of 2 cells with the learned potential PET-MAD, 64 runs (156 atoms): 2,113 to 5,849 s each on 4 vCPUs (AMD EPYC, Intel Xeon).", "r²SCAN relaxation, 127 runs (156 atoms): 108 to 734 s each on 16 vCPUs (AMD EPYC, Intel Xeon).", "HSE06 single point, 4 runs (156 atoms): 373 to 751 s each on 16 vCPUs (AMD EPYC, Intel Xeon)."]}